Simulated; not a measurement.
{"formula": "Ca2AgAu4Ga3", "space_group": "P-4m2", "property": "relaxed structure and formation energy", "method": {"name": "r²SCAN", "program": "our DFT code", "known_error": "On alloys and other crystals with few anions or none in our tests, it missed measured formation enthalpies by 0.05 eV per atom and volumes by 1.5% on average. Its competing phases and elements may have used any of our builds. Put on one zero, their energies agreed within 0.13 meV per atom in nine of ten, but about one magnetic run in fifty ended in another state."}, "notes": ["A learned potential took the relaxation's first steps, and DFT finished it. No distortion of lower symmetry was looked for, except any that an order of spins or orbitals brings, so the crystal may be unstable against one.", "The values with spin–orbit coupling rest on a further run, with no atom moved. All the others leave it out. In our tests on six compounds, our DFT code and VASP differed by 0.01 eV per atom on average in the coupling's effect on the formation energy.", "The hull is built from a list of measured and predicted phases of these elements, in the same method. Most of those were relaxed by a learned potential and then loosely by DFT, which in a few left the potential's cell as it was.", "In our tests the cohesive energies of 22 transition metals missed by 0.4 eV per atom on average, and a compound carries its elements' errors in proportion.", "The states at the Fermi level are averaged over about 0.1 eV.", "A label such as Au1 counts that element's sites, in the structure's order.", "The formation energy is relative to fcc Ca, fcc Ag, fcc Au and α-Ga.", "Our list of phases has no other structure of this formula, so none was compared."], "values": {"formation_energy_eV_per_atom": -0.537, "energy_above_hull_meV_per_atom": 39, "cohesive_energy_eV_per_atom": 3.46, "band_gap_eV": 0.0, "states_at_fermi_level_per_eV_per_atom": 0.39, "unenhanced_sommerfeld_coefficient_mJ_per_K2_per_mol_of_atoms": 0.93, "density_g_per_cm3": 9.52, "volume_Å3_per_atom": 20.67, "magnetic_order": "none", "formation_energy_with_spin_orbit_eV_per_atom": -0.551, "band_gap_with_spin_orbit_eV": 0.0, "states_at_fermi_level_with_spin_orbit_per_eV_per_atom": 0.4, "dimensions_of_bonding": 3, "is_polar": false, "nearest_neighbours_Å": {"Au–Ga": 2.48, "Ag–Au": 2.72, "Ca–Au": 3.26}, "neighbours": {"Ca": "8 Au (4 at 3.26 and 4 at 3.48 Å), 6 Ga (4 at 3.31 and 2 at 3.56 Å) and 2 Ag at 3.56 Å", "Ag": "4 Au at 2.72 Å, 4 Ga at 3.04 Å and 4 Ca at 3.56 Å [distorted cuboctahedron]", "Au1 and Au2": "4 Ga at 2.58 Å, 4 Au at 3.04 Å and 4 Ca at 3.48 Å [distorted cuboctahedron]", "Au3": "3 Ga (1 at 2.48 and 2 at 2.72 Å), 2 Ag at 2.72 Å and 4 Ca at 3.26 Å", "Ga1": "4 Au at 2.72 Å, 4 Ag at 3.04 Å and 4 Ca at 3.56 Å [distorted cuboctahedron]", "Ga2": "5 Au (1 at 2.48 and 4 at 2.58 Å) and 4 Ca at 3.31 Å"}, "lowest_mixture_of_other_formulas": [{"formula": "CaAu2Ga2", "space_group": "P4/nmm", "share_of_atoms": 0.5, "formation_energy_eV_per_atom": -0.605, "structure_is_by_analogy": true}, {"formula": "CaAu2Ga", "space_group": "Pnma", "share_of_atoms": 0.4, "formation_energy_eV_per_atom": -0.683, "structure_is_from": "OQMD"}, {"formula": "Ag", "share_of_atoms": 0.1}], "energy_above_that_mixture_meV_per_atom": 39}, "structure": {"cell": {"a": 4.306, "c": 11.146}, "sites": [["Ca", "2g", 0, 0.5, 0.2545], ["Ag", "1a", 0, 0, 0], ["Au", "1c", 0.5, 0.5, 0.5], ["Au", "1d", 0, 0, 0.5], ["Au", "2g", 0, 0.5, 0.8507], ["Ga", "1b", 0.5, 0.5, 0], ["Ga", "2g", 0, 0.5, 0.6281]], "relaxed_in": "r²SCAN", "before_relaxation": {"source": "a calculated one from the Alexandria database", "space_group": "P-4m2", "cell": {"a": 4.272, "c": 11.661}, "sites": [["Ca", "2g", 0, 0.5, 0.2529], ["Ag", "1a", 0, 0, 0], ["Au", "1c", 0.5, 0.5, 0.5], ["Au", "1d", 0, 0, 0.5], ["Au", "2g", 0, 0.5, 0.8466], ["Ga", "1b", 0.5, 0.5, 0], ["Ga", "2g", 0, 0.5, 0.6313]]}}, "notes_on_the_results": {"notes": ["No lower state came from starting with parallel spins."]}, "run_times": {"relaxation_and_ground_state": ["The learned potential PET-MAD, first guess at the structure, which DFT may not use (10 atoms): 9 s on 4 vCPUs (AMD EPYC).", "Our DFT code, r²SCAN single point, 5 runs (10 atoms): from 17 s (144 k-points, spin-polarised, light settings) to 34 s (432 k-points) on 4 vCPUs (AMD EPYC), summing to 1.9 min.", "Our DFT code, r²SCAN relaxation, 2 runs (10 atoms, 6 steps): 14 s (196 k-points) and 27 s (432 k-points) on 16 vCPUs.", "Our DFT code, r²SCAN single point with band energies (10 atoms, 256 k-points, bands at 121 k-points): 15 s on 16 vCPUs (AMD EPYC).", "Our DFT code, r²SCAN single point with density of states (10 atoms, 147 k-points, 1,176-point k-mesh for the density of states): 16 s on 16 vCPUs (AMD EPYC).", "Our DFT code, r²SCAN+SOC single point with density of states (10 atoms, 147 k-points, 1,176-point k-mesh for the density of states): 40 s on 16 vCPUs (AMD EPYC).", "Together these used 38 vCPU-minutes."]}}